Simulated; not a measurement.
{"formula": "C17H16N4", "space_group": "Pc", "property": "electric field gradients and quadrupole couplings", "method": {"name": "r²SCAN+rVV10", "program": "dft", "known_error": "In our tests on 74 crystals, 83 quadrupole couplings of various elements lay typically 10% from the measured ones, and within 25% four times in five, though small ones can be far off."}, "notes": ["The gradients are for atoms at rest. Vzz is the tensor's principal value of largest size. A coupling is the size of eQVzz/h, for the isotope's tabulated quadrupole moment Q (Stone, IAEA, INDC(NDS)-0833, 2021). A site's number counts its element's sites in the structure's order.", "Our tests had no ²H, and no ¹⁴N in a molecule. Where water or a CH₃, NH₃ or NH₄ group turns, a measured coupling is an average, and can be far smaller."], "caution": "The crystal's structure or ground state is in some doubt; see the notes after the results.", "structure": {"cell": {"a": 6.778, "b": 14.115, "c": 8.426, "beta": 121.77}, "sites": [["C", "2a", 0, 0.0014, 0], ["C", "2a", 0.014, 0.3439, 0.5289], ["C", "2a", 0.0442, 0.1711, 0.535], ["C", "2a", 0.0626, 0.0917, 0.0668], ["C", "2a", 0.1309, 0.0785, 0.6055], ["C", "2a", 0.1912, 0.281, 0.223], ["C", "2a", 0.2149, 0.4132, 0.5944], ["C", "2a", 0.2158, 0.2645, 0.8289], ["C", "2a", 0.2625, 0.1082, 0.2451], ["C", "2a", 0.3204, 0.201, 0.3226], ["C", "2a", 0.3419, 0.061, 0.7764], ["C", "2a", 0.3519, 0.4261, 0.8057], ["C", "2a", 0.4035, 0.0293, 0.3441], ["C", "2a", 0.4243, 0.33, 0.903], ["C", "2a", 0.5118, 0.2153, 0.5037], ["C", "2a", 0.5613, 0.49, 0.8699], ["C", "2a", 0.8632, 0.1744, 0.3416], ["H", "2a", 0.0844, 0.2972, 0.8497], ["H", "2a", 0.1419, 0.4811, 0.5265], ["H", "2a", 0.2591, 0.196, 0.8972], ["H", "2a", 0.235, 0.4596, 0.8422], ["H", "2a", 0.3299, 0.3884, 0.5483], ["H", "2a", 0.4604, 0.1181, 0.8539], ["H", "2a", 0.4994, 0.3384, 0.0531], ["H", "2a", 0.5081, 0.4408, 0.302], ["H", "2a", 0.5576, 0.2977, 0.8844], ["H", "2a", 0.5645, 0.0406, 0.4763], ["H", "2a", 0.6545, 0.5002, 1.0211], ["H", "2a", 0.6834, 0.4579, 0.8379], ["H", "2a", 0.8432, 0.0089, 0.3648], ["H", "2a", 0.8898, 0.3707, 0.5638], ["H", "2a", 0.9248, 0.333, 0.3786], ["H", "2a", 0.955, 0.1506, 0.9837], ["N", "2a", 0.0829, 0.3471, 0.1407], ["N", "2a", 0.0998, 0.253, 0.6259], ["N", "2a", 0.6694, 0.2239, 0.6557], ["N", "2a", 0.7128, 0.1697, 0.1874]], "relaxed_in": "r²SCAN+rVV10", "starting_structure": "a measured one from the Crystallography Open Database"}, "values": {"sites": {"C1": {"Vzz_1e21_V_per_m2": 3.24, "asymmetry": 0.34}, "C2": {"Vzz_1e21_V_per_m2": 3.7, "asymmetry": 0.18}, "C3": {"Vzz_1e21_V_per_m2": -2.07, "asymmetry": 0.42}, "C4": {"Vzz_1e21_V_per_m2": 2.5, "asymmetry": 0.34}, "C5": {"Vzz_1e21_V_per_m2": -1.47, "asymmetry": 0.79}, "C6": {"Vzz_1e21_V_per_m2": -3.39, "asymmetry": 0.04}, "C7": {"Vzz_1e21_V_per_m2": 1.0, "asymmetry": 0.48}, "C8": {"Vzz_1e21_V_per_m2": 4.03, "asymmetry": 0.22}, "C9": {"Vzz_1e21_V_per_m2": 3.35, "asymmetry": 0.35}, "C10": {"Vzz_1e21_V_per_m2": -2.35, "asymmetry": 0.7}, "C11": {"Vzz_1e21_V_per_m2": 3.31, "asymmetry": 0.33}, "C12": {"Vzz_1e21_V_per_m2": -0.41, "asymmetry": 0.3}, "C13": {"Vzz_1e21_V_per_m2": 2.41, "asymmetry": 0.34}, "C14": {"Vzz_1e21_V_per_m2": 0.94, "asymmetry": 0.61}, "C15": {"Vzz_1e21_V_per_m2": -3.54, "asymmetry": 0.1}, "C16": {"Vzz_1e21_V_per_m2": 0.46, "asymmetry": 0.4}, "C17": {"Vzz_1e21_V_per_m2": -3.26, "asymmetry": 0.09}, "H1": {"Vzz_1e21_V_per_m2": 2.57, "asymmetry": 0.07, "isotope": "2H", "quadrupole_coupling_size_MHz": 0.177, "highest_NQR_line_MHz": 0.136}, "H2": {"Vzz_1e21_V_per_m2": 2.71, "asymmetry": 0.03, "isotope": "2H", "quadrupole_coupling_size_MHz": 0.188, "highest_NQR_line_MHz": 0.142}, "H3": {"Vzz_1e21_V_per_m2": 2.77, "asymmetry": 0.08, "isotope": "2H", "quadrupole_coupling_size_MHz": 0.191, "highest_NQR_line_MHz": 0.147}, "H4": {"Vzz_1e21_V_per_m2": 2.68, "asymmetry": 0.01, "isotope": "2H", "quadrupole_coupling_size_MHz": 0.185, "highest_NQR_line_MHz": 0.139}, "H5": {"Vzz_1e21_V_per_m2": 2.72, "asymmetry": 0.04, "isotope": "2H", "quadrupole_coupling_size_MHz": 0.188, "highest_NQR_line_MHz": 0.143}, "H6": {"Vzz_1e21_V_per_m2": 2.81, "asymmetry": 0.07, "isotope": "2H", "quadrupole_coupling_size_MHz": 0.194, "highest_NQR_line_MHz": 0.149}, "H7": {"Vzz_1e21_V_per_m2": 2.78, "asymmetry": 0.03, "isotope": "2H", "quadrupole_coupling_size_MHz": 0.192, "highest_NQR_line_MHz": 0.145}, "H8": {"Vzz_1e21_V_per_m2": 2.8, "asymmetry": 0.02, "isotope": "2H", "quadrupole_coupling_size_MHz": 0.194, "highest_NQR_line_MHz": 0.146}, "H9": {"Vzz_1e21_V_per_m2": 2.66, "asymmetry": 0.03, "isotope": "2H", "quadrupole_coupling_size_MHz": 0.184, "highest_NQR_line_MHz": 0.139}, "H10": {"Vzz_1e21_V_per_m2": 2.85, "asymmetry": 0.08, "isotope": "2H", "quadrupole_coupling_size_MHz": 0.197, "highest_NQR_line_MHz": 0.151}, "H11": {"Vzz_1e21_V_per_m2": 2.8, "asymmetry": 0.04, "isotope": "2H", "quadrupole_coupling_size_MHz": 0.194, "highest_NQR_line_MHz": 0.147}, "H12": {"Vzz_1e21_V_per_m2": 2.77, "asymmetry": 0.04, "isotope": "2H", "quadrupole_coupling_size_MHz": 0.192, "highest_NQR_line_MHz": 0.145}, "H13": {"Vzz_1e21_V_per_m2": 2.83, "asymmetry": 0.08, "isotope": "2H", "quadrupole_coupling_size_MHz": 0.196, "highest_NQR_line_MHz": 0.15}, "H14": {"Vzz_1e21_V_per_m2": 2.64, "asymmetry": 0.06, "isotope": "2H", "quadrupole_coupling_size_MHz": 0.183, "highest_NQR_line_MHz": 0.14}, "H15": {"Vzz_1e21_V_per_m2": 2.67, "asymmetry": 0.1, "isotope": "2H", "quadrupole_coupling_size_MHz": 0.185, "highest_NQR_line_MHz": 0.143}, "H16": {"Vzz_1e21_V_per_m2": 2.76, "asymmetry": 0.08, "isotope": "2H", "quadrupole_coupling_size_MHz": 0.191, "highest_NQR_line_MHz": 0.147}, "N1": {"Vzz_1e21_V_per_m2": -7.42, "asymmetry": 0.54, "Vzz_axis": "towards a neighbouring C", "isotope": "14N", "quadrupole_coupling_size_MHz": 3.67, "highest_NQR_line_MHz": 3.25}, "N2": {"Vzz_1e21_V_per_m2": -5.21, "asymmetry": 0.37, "Vzz_axis": "at 83° to its shortest bond (to C)", "isotope": "14N", "quadrupole_coupling_size_MHz": 2.58, "highest_NQR_line_MHz": 2.17}, "N3": {"Vzz_1e21_V_per_m2": -7.29, "asymmetry": 0.55, "Vzz_axis": "towards a neighbouring C", "isotope": "14N", "quadrupole_coupling_size_MHz": 3.6, "highest_NQR_line_MHz": 3.2}, "N4": {"Vzz_1e21_V_per_m2": -8.59, "asymmetry": 0.09, "Vzz_axis": "towards a neighbouring C", "isotope": "14N", "quadrupole_coupling_size_MHz": 4.25, "highest_NQR_line_MHz": 3.28}}}, "ground_state": {"method": "r²SCAN+rVV10", "program": "dft", "energy_above_hull_meV_per_atom": 239, "magnetic_order": "none"}, "notes_on_the_results": {"notes": ["By Löwdin's projections, N1's p orbital along the axis of Vzz holds 1.49 electrons, and the two across it 1.13 each on average; N3's p orbital along the axis of Vzz holds 1.48 electrons, and the two across it 1.14 each on average; N4's p orbital along the axis of Vzz holds 1.49 electrons, and the two across it 1.08 each on average. These counts move charge from anions to cations, so they compare only between sites with like neighbours, and to about 0.03 electron. In our tests such counts followed large changes of a gradient, but not always those of about 10%.", "The remaining notes are on the crystal's structure and ground state.", "In our tests on crystals of molecules, so narrow a gap in r²SCAN+rVV10 was typically 25 to 40% narrower than HSE06's, which may itself be too narrow."]}, "run_times": {"this_property": ["r²SCAN+rVV10 single point with electric field gradients (74 atoms, 60 k-points): 26 s on 16 vCPUs (AMD EPYC).", "r²SCAN+rVV10 single point (74 atoms, 60 k-points): 53 s on 16 vCPUs (AMD EPYC).", "Together these used 21 vCPU-minutes."]}}